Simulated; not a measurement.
{"formula": "Cs2CeNp3O12", "space_group": "R-3m", "property": "relaxed structure and formation energy", "method": {"name": "r²SCAN+U (U = 1 eV on Ce and 1 eV on Np)", "program": "dft", "known_error": "On 18 oxides and halides of Np and Pu in our tests, each left out of the fit of its elements' energies, it missed measured formation enthalpies by 0.04 eV per atom on average, but, partly against estimated enthalpies, it put some halides 0.05 to 0.27 too low."}, "notes": ["A learned potential took the relaxation's first steps, and DFT finished it. No distortion of lower symmetry was looked for, except any that an order of spins or orbitals brings, so the crystal may be unstable against one.", "The values with spin–orbit coupling rest on a further run, with no atom moved and the spins started along c. All the others leave it out.", "The hull is built from a list of measured and predicted phases of these elements, in the same method. Most of those were relaxed by a learned potential and then loosely by DFT, which in a few left the potential's cell as it was.", "The energies of the metals with a U, and of O₂, F₂ and Cl₂, each have a shift that is fitted to measured formation enthalpies.", "A label such as O1 counts that element's sites, in the structure's order.", "The formation energy is relative to bcc Cs, Ce's fitted energy, Np's fitted energy and O₂'s fitted energy.", "Our list of phases has no other structure of this formula, so none was compared.", "The moments on neptunium are the spins alone, without the orbital moment, which opposes the spin and is usually as large or larger. The real moments on neptunium, and their order, may be quite different, or they may vanish.", "Neptunium has no stable isotope, so this crystal is radioactive.", "The formation energy isn't corrected for spin–orbit coupling.", "In our tests on UO₂, CeO₂ and CeF₃, the gap in r²SCAN+U was about 1 to 3 eV too narrow (against the measured gaps in Chen and Kaltsoyannis, J. Phys. Chem. C 126, 11426, 2022; Lukens et al., Chemical Science, 2023; and Itoh et al., Journal of Luminescence, 2009).", "With spin–orbit coupling a gap in r²SCAN+U is usually too narrow, so it needn't be nearer the real one than the gap without.", "r²SCAN+U can choose the wrong magnetic order, or give one to a crystal that really has none."], "caution": "Some of these results are doubtful; see the notes after them.", "values": {"formation_energy_eV_per_atom": -2.946, "energy_above_hull_meV_per_atom": 10, "band_gap_eV": 2.23, "gap_is_direct": false, "least_direct_gap_eV": 2.25, "density_g_per_cm3": 6.29, "volume_Å3_per_atom": 19.21, "magnetic_order": "ferrimagnetic", "kind_of_order_is_decided_in_this_method": false, "net_moment_μB_per_formula_unit": 1.0, "band_gap_with_spin_orbit_eV": 1.86, "dimensions_of_bonding": 3, "is_polar": false, "nearest_neighbours_Å": {"Np–O": 1.98, "Ce–O": 2.24, "Cs–O": 3.44}, "neighbours": {"Cs": "18 O (6 at 3.44 and 12 at 3.86 to 4.12 Å)", "Ce": "6 O at 2.24 Å [CeO₆ octahedron]", "Np": "6 O (2 at 1.98 and 4 at 2.10 Å) [NpO₆ octahedron]", "O1": "2 Np at 2.10 Å (142° apart) and 2 Cs at 3.44 and 3.86 Å", "O2": "1 Np at 1.98 Å, 1 Ce at 2.24 Å and 3 Cs (1 at 3.44 and 2 at 4.00 Å)"}, "shortest_distances_of_other_pairs_Å": {"Ce–Np": 3.91, "Np–Np": 3.96}, "lowest_mixture_of_other_formulas": [{"formula": "Cs2Np2O7", "space_group": "C2/m", "share_of_atoms": 0.611, "formation_energy_eV_per_atom": -2.774, "structure_is_by_analogy": true}, {"formula": "NpO3", "space_group": "I4/mcm", "share_of_atoms": 0.222, "formation_energy_eV_per_atom": -2.846, "structure_is_by_analogy": true}, {"formula": "CeO2", "space_group": "Fm-3m", "share_of_atoms": 0.167, "formation_energy_eV_per_atom": -3.768, "structure_is_from": "the Materials Project"}], "energy_above_that_mixture_meV_per_atom": 10}, "structure": {"cell": {"a": 7.929, "c": 19.057}, "sites": [["Cs", "6c", 0, 0, 0.3799], ["Ce", "3a", 0, 0, 0], ["Np", "9d", 0.5, 0, 0.5], ["O", "18h", 0.1269, 0.8731, 0.1843], ["O", "18h", 0.136, 0.864, 0.935]], "relaxed_in": "r²SCAN+U (U = 1 eV on Ce and 1 eV on Np)", "before_relaxation": {"source": "a calculated one from the Alexandria database", "space_group": "R-3m", "cell": {"a": 7.974, "c": 19.232}, "sites": [["Cs", "6c", 0, 0, 0.3781], ["Ce", "3a", 0, 0, 0], ["Np", "9d", 0.5, 0, 0.5], ["O", "18h", 0.1266, 0.8734, 0.1843], ["O", "18h", 0.1357, 0.8643, 0.9351]]}}, "notes_on_the_results": {"notes": ["Through its 6 O, Ce shares corners with 6 Np. Through its 6 O, Np shares corners with 2 Ce and 4 Np (Np–O–Np 142°). That count leaves out Cs.", "The relaxed crystal is itself among the listed phases, one from Alexandria.", "The magnetic order is undecided, since the lowest states are too close to rank with confidence.", "Occupations of the f shells' natural orbitals, out of 1 for each spin, with U = 1 eV on Ce and 1 eV on Np: Ce, 0.12, 0.10 × 2, 0.04 × 2, 0.03, 0.00 in both spins; Np, majority 1.00, 0.43, 0.33, 0.32, 0.15, 0.14, 0.12 and minority 0.33, 0.23 × 2, 0.14, 0.13, 0.12, 0.00. These 5f orbitals are found without spin–orbit coupling, which would mix them, so the real states are combinations of them.", "The electrons with a U may settle in several states, and this is the lowest that a search found in this cell.", "The band gap is indirect, from the zone-boundary point k = (0.5, 0, 0.5) to Γ. Both edges of the gap belong to the majority spin. The least direct gap within one spin lies at the zone-boundary point k = (0.5, 0, 0.5). Here k is in the reciprocal axes of the conventional cell."]}, "run_times": {"relaxation_and_ground_state": ["The learned potential PET-OMat, first guess at the structure, which DFT may not use (18 atoms): 10 s on 4 vCPUs (AMD EPYC).", "r²SCAN+U single point, 10 runs: from 30 s (18 atoms, 16 k-points, light settings) to 2.0 min (36 atoms, 16 k-points, spin-polarised, light settings) on 4 vCPUs (Intel Xeon), summing to 10 min.", "r²SCAN+U single point, 7 runs (spin-polarised): from 33 s (18 atoms, 128 k-points) to 4.2 min (36 atoms, 64 k-points) on 16 vCPUs (Intel Xeon), summing to 9.2 min.", "r²SCAN+U search for the lowest filling of the orbitals, 2 runs (18 atoms, 2×2×2 k-mesh, spin-polarised, light settings): 50 s to 2.4 min each on 4 vCPUs (Intel Xeon).", "r²SCAN+U relaxation (18 atoms, 3×3×3 k-mesh, spin-polarised, 6 steps): 60 s on 16 vCPUs (Intel Xeon).", "r²SCAN+U single point with band energies, 3 runs (18 atoms, spin-polarised): from 26 s (16 k-points, bands at 14 k-points) to 99 s (128 k-points, bands at 42 k-points) on 16 vCPUs (Intel Xeon), summing to 3.7 min.", "r²SCAN+U+SOC single point with band energies, 2 runs (18 atoms, 16 k-points): 2.6 min (bands at 14 k-points) and 18 min (with a search for the band edges over many further k-points) on 16 vCPUs (Intel Xeon).", "Together these used 10 vCPU-hours."]}}